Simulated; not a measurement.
{"formula": "ZrPt", "space_group": "Cmcm", "property": "a calculation that gave no result", "of": {"calculation": "a search for hops corrected by DFT", "settings": {"ion": "Pt", "by": "interstitial", "directions": 1}}, "method": {"name": "a search for hops corrected by DFT, for the crystal as relaxed in r²SCAN", "program": "UPET 0.3.1, and the DFT code"}, "structure": {"cell": {"a": 3.441, "b": 10.397, "c": 4.28}, "sites": [["Zr", "4c", 0, 0.1411, 0.25], ["Pt", "4c", 0, 0.4077, 0.25]], "relaxed_in": "r²SCAN", "starting_structure": "a calculated one from the Materials Project"}, "ground_state": {"method": "r²SCAN", "program": "dft", "energy_above_hull_meV_per_atom": 0, "magnetic_order": "none"}, "notes_on_the_results": {"notes": ["No barrier is given for interstitial Pt, since one candidate hop's saddle wasn't reached or wasn't sought, and the learned potential's rough energy halfway along it, 0.01 eV in this supercell, leaves open that this hop gives a lower path, once 0.19 eV is allowed for that energy's error. The search ran in the learned potential PET-MAD, in a supercell of 48 atoms that repeats every 10.3 Å, with the crystal's lattice held. The interstitial is neutral, since the crystal is a metal. As the potential relaxes it in this supercell, without DFT, the interstitial is at (0.50, 0.29, 0.16), with 4 Zr at 2.50 to 2.65 Å and 3 Pt at 2.57 to 2.74 Å. Energies are counted from the interstitial's lowest form, and the potential's values, in the same supercell, are in brackets. Those values, all of the potential's other figures below and the lengths of the hops come from structures that the potential relaxed and DFT didn't. The hops calculated in r²SCAN are one in which 2 atoms move together, by 2.04 and 2.04 Å, with its saddle at 0.47 eV (0.74); one in which 2 atoms move together, by 2.22 and 2.04 Å, at 0.47 eV (0.74); one in which 2 atoms move, but not in step, by 4.66 and 2.04 Å, at 0.48 eV (0.75); one of 2.23 Å, at 0.90 eV (0.75); one in which 2 atoms move, but not in step, by 4.39 and 2.73 Å, at 0.90 eV (0.75). The potential's own energies, on structures that it relaxed and DFT didn't, give 0.74 eV in this supercell. Taken as they stand, DFT's give a path along a at 0.47 eV. That figure is at best an upper limit, and doesn't count as a value. As the potential relaxes it, the interstitial has equivalent places 0.7 Å apart, which the search counts as one. No saddle was sought for the step between them, so if the path needs that step, the barrier may be higher. The potential's own figures are also in doubt, since the top of a hop that may decide the barrier changes from 0.75 to 0.55 eV between supercells of 48 and 288 atoms. Within one search, any second potential only recalculates the energies, with no atom moved, and its figures aren't given here."]}, "run_times": {"this_calculation": ["The learned potential PET-MAD, relaxations and nudged elastic bands for an interstitial's hops, then single points of the smaller cell in PET-OMat (49 atoms, at least 33 paths, minima and saddles relaxed again with 289 atoms): 2.2 h on 16 vCPUs (AMD EPYC).", "The learned potential PET-MAD, finite-difference Hessian to precondition DFT's steps, 6 runs (49 atoms): 28 to 46 s each on 4 vCPUs, summing to 3.9 min.", "r²SCAN single point, 26 runs (49 atoms, 72 k-points): 56 s to 5.2 min each on 16 vCPUs, summing to 59 min.", "Together these used 51 vCPU-hours."]}}